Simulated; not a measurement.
{"material": "amorphous HfO₂", "defect": "Hf vacancy", "method": "These results are calculated by density functional theory, in the hybrid HSE06 unless a key names another functional. The film is modelled by 6 periodic cells, with no surface, which were chosen from 12 for a low energy and a wide gap. First the learned potential PET-MAD-S 1.6 quenched them from the melt at about 70 K/ps, with springs to keep hot anions from pairing. r²SCAN then aged each by keeping whichever of over 100 local disturbances lowered it, and r²SCAN+rVV10 relaxed it to zero stress. Plain r²SCAN then relaxed its atoms once more. Each site is a random Hf atom of a cell. The film only relaxes about the defect, and isn't melted or annealed with it. The search can move the defect by a bond or more, and to another place at each charge. Our plane-wave PAW DFT code relaxed each charge at fixed volume and spin, first in r²SCAN (500 eV) from distorted starts and from the neighbouring charges' structures, and then in HSE06 (450 eV) from the best of those, at Γ. Spin–orbit coupling and zero-point motion are left out. Charged cells have Kumagai and Oba's correction, and vertical levels that of Gake et al., both in our own code, with the film's dielectric constants from perturbation theory in r²SCAN, at Γ in one to three of its cells.", "known_error": "In our tests, mostly on vacancies, H and main-group guests in oxides and nitrides, a site's thermodynamic level in HSE06 moved by 0.05 eV in VASP at the same structures (root mean square), by 0.2 in a cell four times as large, and by 0.2 with 60% more starts, which moved a mean of six sites by 0.1. Most hardly moved, and a few by 1 eV or more. Those starts moved HSE06's vertical levels by 0.4 eV, and formation energies in both HSE06 and r²SCAN by 0.2, apart from two sites in Si₃N₄. Where we compared them, HSE06's gaps of such cells lay from about 1.5 eV under measured ones (SiO₂ and AlN) to about 1 over (Nb₂O₅), so whether a level near an edge is in a real film's gap isn't settled.", "check_against_measurements": "In HSE06, eleven vertical levels in amorphous oxides were 0.9 eV from measured absorption, photoemission and detrapping energies (root mean square), which misses our bar of 0.6, though an absorption also has the attraction that these leave out. The error in a change was 1.2 eV, against 2.1 for predicting none. HSE06's thermodynamic levels in two silicate glasses failed against redox potentials in melts: under 80% of pairs were in order, and changes were worse than predicting none. A melt compensates each charge and these cells don't, and the errors follow the defect's charge, by about 1 eV for each unit.", "definitions": "A level is the Fermi level at which two relaxed charges are equal in energy, whatever barrier lies between them. A vertical level keeps the atoms of its first charge, and has no attraction between electron and hole. Each method's edges are its own highest filled and lowest empty levels of the same cell with nothing added. They can be tail states, and they and the film's own traps can lie on the miscoordinated atoms that a fast quench leaves. U is the level at which a charge gains an electron less that at which it loses one. It is given only at sites where every carrier is on or beside the defect, so its mean needn't be the difference of the mean levels. A carrier counts as spread if under about half of it lies in a sphere of 15 atoms' volume. So small a cell can't hold a shallow, hydrogen-like state. A state with no unpaired electron is spin-restricted. Each method has its own state of each charge, which is the lowest that it found, except that one with a spread carrier has to be 0.7 eV lower to count, and one with a carrier trapped elsewhere 0.5 eV. Charges that weren't tried can be lower, as the film itself can trap further carriers. A bond is any contact within 0.45 Å of the covalent radii's sum that no third atom bridges at over 80°. Formation energies have the Fermi level at the method's own valence edge, and exchange atoms with hcp Hf. They leave out what the glass itself gained, where undoing the defect shows a gain. An atom's spin or share is that in its Voronoi cell.", "charges_tried": ["−2", "−3", "−4"], "site": "2 of 6", "place_angstrom": [10.19, 6.52, 2.88], "bonds_of_the_Hf_that_was_there_in_r2scan": "O at 2.00, O at 2.08, O at 2.09, O at 2.15, O at 2.27, O at 2.27, O at 2.49 Å", "the_host_cells_atoms_by_number_of_bonds_in_r2scan": {"Hf": {"6": 9, "7": 20, "8": 6, "9": 1}, "O": {"2": 1, "3": 37, "4": 32, "5": 2}}, "structure_before_relaxing_made_from_the_r2scan_host": {"lattice_angstrom": [[10.716, 0.198, -0.135], [0.195, 10.856, 0.181], [-0.131, 0.181, 10.721]], "positions_angstrom": {"Hf1": [1.67, 3.96, 5.41], "Hf2": [6.84, 9.04, 3.73], "Hf3": [1.4, 0.49, 5.13], "Hf4": [10.37, 1.7, 2.47], "Hf5": [6.75, 5.89, 2.44], "Hf6": [5.94, 1.47, 8.75], "Hf7": [9.3, 11.17, 10.78], "Hf8": [10.06, 5.91, 7.61], "Hf9": [9.34, 3.9, 4.69], "Hf10": [2.89, 4.46, 9.14], "Hf11": [5.9, 4.32, 7.35], "Hf12": [5.94, 4.17, 10.67], "Hf13": [2.96, 1.64, 7.52], "Hf14": [10.06, 9.2, 4.92], "Hf15": [5.26, 6.97, 9.06], "Hf16": [3.14, 9.58, 9.57], "Hf17": [7.66, 6.71, 5.67], "Hf18": [6.6, 9.41, 0.5], "Hf19": [2.44, 4.19, 1.81], "Hf20": [4.82, 9.37, 6.46], "Hf21": [9.97, 4.2, 0.06], "Hf22": [1.61, 8.99, 2.24], "Hf23": [7.77, 9.19, 8.01], "Hf24": [6.88, 1.93, 2.2], "Hf25": [0.23, 10.12, 8.13], "Hf26": [4.4, 6.13, 4.87], "Hf27": [4.11, 7.13, 1.28], "Hf28": [2.0, 7.46, 6.84], "Hf29": [1.72, 1.21, 0.14], "Hf30": [8.98, 7.84, 10.76], "Hf31": [9.47, 2.66, 7.6], "Hf32": [4.57, 2.64, 4.63], "Hf33": [1.31, 6.86, 10.36], "Hf34": [4.22, 10.75, 2.73], "Hf35": [7.54, 0.67, 5.51], "O36": [5.91, 6.32, 6.53], "O37": [1.08, 9.46, 6.24], "O38": [8.3, 10.36, 4.19], "O39": [10.89, 7.74, 1.1], "O40": [1.42, 5.94, 8.25], "O41": [3.9, 3.96, 0.49], "O42": [8.36, 4.91, 6.44], "O43": [4.77, 8.72, 10.52], "O44": [1.63, 2.27, 1.87], "O45": [2.92, 12.92, 5.52], "O46": [9.86, 4.17, 8.78], "O47": [5.77, 6.01, 0.48], "O48": [3.08, 4.05, 3.8], "O49": [10.38, 2.18, 0.23], "O50": [2.34, 2.45, 9.4], "O51": [8.77, 2.79, 3.06], "O52": [10.02, 6.48, 9.68], "O53": [5.26, 10.09, 4.49], "O54": [4.22, 5.5, 7.98], "O55": [8.57, 6.46, 1.55], "O56": [6.48, 1.84, 4.32], "O57": [3.57, 8.38, 7.98], "O58": [6.67, 10.97, 7.29], "O59": [7.33, 10.84, 9.79], "O60": [0.13, 5.08, 4.43], "O61": [7.0, 8.8, 5.87], "O62": [0.42, 2.4, 4.34], "O63": [8.83, 2.14, 5.75], "O64": [1.35, 4.74, 10.56], "O65": [10.68, 10.97, 4.02], "O66": [6.36, 8.0, 1.96], "O67": [7.37, 2.75, 7.96], "O68": [8.59, 9.35, 1.06], "O69": [3.64, 8.67, 2.54], "O70": [2.53, 3.62, 7.25], "O71": [4.54, 1.8, 2.78], "O72": [8.55, 0.98, 1.52], "O73": [10.65, 4.05, 6.44], "O74": [2.51, 5.83, 5.66], "O75": [3.22, 0.0, 0.67], "O76": [6.55, 5.36, 8.98], "O77": [4.63, 5.95, 2.85], "O78": [8.79, 7.82, 4.11], "O79": [1.26, 8.44, 8.75], "O80": [4.18, 0.38, 8.78], "O81": [0.54, 10.55, 1.32], "O82": [3.32, 10.74, 6.54], "O83": [2.19, -0.24, 3.37], "O84": [8.21, 5.38, 3.88], "O85": [5.37, 4.34, 5.25], "O86": [2.31, 6.24, 1.68], "O87": [6.34, 3.89, 2.11], "O88": [6.27, 7.04, 4.18], "O89": [4.9, 2.24, 6.76], "O90": [5.87, 8.63, 8.04], "O91": [10.81, 4.87, 1.8], "O92": [6.27, 1.91, 0.17], "O93": [0.72, 1.14, 7.0], "O94": [8.09, 4.01, 0.23], "O95": [6.27, 10.57, 2.16], "O96": [10.72, 7.36, 6.23], "O97": [2.37, 8.43, 0.4], "O98": [3.75, 7.97, 5.53], "O99": [9.25, 10.14, 6.7], "O100": [8.51, 7.34, 7.49], "O101": [0.61, 8.02, 3.7], "O102": [9.55, 9.42, 9.36], "O103": [4.92, 3.32, 8.99], "O104": [7.22, 8.08, 9.89], "O105": [3.35, 6.57, 10.04], "O106": [1.63, 10.9, 9.43], "O107": [9.58, 1.03, 8.72]}}, "gap_in_hse06_ev": 5.43, "gap_in_r2scan_ev": 4.33, "levels": [{"charges": "−2/−3", "above_valence_edge_in_hse06_ev": 2.69, "below_conduction_edge_in_hse06_ev": 2.74, "above_valence_edge_in_r2scan_ev": 1.65}, {"charges": "−3/−4", "above_valence_edge_in_hse06_ev": 1.89, "below_conduction_edge_in_hse06_ev": 3.54, "above_valence_edge_in_r2scan_ev": 1.2}, {"charges": "−2/−4", "above_valence_edge_in_hse06_ev": 2.29, "below_conduction_edge_in_hse06_ev": 3.14, "above_valence_edge_in_r2scan_ev": 1.42}], "vertical_levels": [{"from_charge": "−3", "to_charge": "−4", "above_valence_edge_in_hse06_ev": 3.47, "below_conduction_edge_in_hse06_ev": 1.96}, {"from_charge": "−4", "to_charge": "−3", "above_valence_edge_in_hse06_ev": 0.68, "below_conduction_edge_in_hse06_ev": 4.75}], "u_by_charge_in_hse06_ev": {"−3": -0.8}, "states_in_hse06": [{"charge": "−2", "unpaired_electrons": 0, "carriers": "on or beside the defect", "lowest_of_the_charges_tried_at_fermi_levels": "below 2.29 eV", "formation_energy_in_r2scan_ev": 13.9, "correction_included_in_hse06_ev": 1.18, "new_bonds_between_anions": ["O60–O91 at 1.45 Å"], "other_minima": [{"uncorrected_energy_over_this_in_hse06_ev": 1.28, "unpaired_electrons": 2, "carriers": "some trapped elsewhere in the film"}], "unpaired_electrons_tried_in_either_method": [0, 2], "starts": {"HSE06": 3, "r²SCAN": 22}, "largest_force_ev_per_angstrom": 0.015, "relaxed_positions_of_atoms_that_moved_over_0.15_angstrom": {"Hf6": [5.78, 1.41, 8.81], "Hf10": [2.71, 4.47, 9.15], "Hf11": [5.51, 4.31, 7.33], "Hf18": [6.71, 9.31, 0.45], "Hf21": [9.9, 4.34, 0.05], "Hf27": [4.04, 6.99, 1.26], "Hf30": [8.91, 7.66, 11.23], "Hf31": [8.85, 3.04, 8.09], "Hf35": [7.72, 0.77, 5.62], "O36": [5.75, 6.31, 6.51], "O39": [10.92, 7.94, 0.94], "O42": [8.37, 4.91, 6.68], "O44": [1.89, 2.13, 1.95], "O46": [10.23, 4.29, 8.7], "O49": [10.51, 2.33, 0.33], "O51": [8.7, 2.67, 3.24], "O52": [9.91, 6.55, 9.77], "O54": [4.0, 5.55, 7.96], "O55": [8.65, 5.64, 1.24], "O60": [0.02, 4.65, 3.55], "O63": [8.88, 2.32, 6.1], "O64": [1.2, 4.79, 10.7], "O66": [7.1, 7.81, 1.9], "O67": [6.9, 2.82, 7.88], "O68": [8.7, 9.44, 1.02], "O70": [2.38, 3.64, 7.2], "O71": [4.7, 1.71, 2.78], "O72": [8.54, 1.1, 1.43], "O73": [10.69, 4.75, 5.99], "O76": [6.34, 5.33, 8.92], "O77": [4.74, 5.83, 2.79], "O78": [8.65, 7.86, 4.34], "O84": [7.86, 5.23, 4.15], "O85": [5.2, 4.33, 5.24], "O87": [6.58, 3.82, 1.88], "O89": [4.75, 2.25, 6.75], "O91": [10.86, 4.1, 2.18], "O93": [0.91, 1.06, 7.0], "O94": [8.24, 3.54, -0.68], "O95": [6.29, 10.39, 2.13], "O101": [0.72, 8.2, 3.74], "O102": [9.55, 9.61, 9.28], "O103": [4.67, 3.32, 9.01], "O104": [7.43, 8.07, 9.91], "O107": [9.47, 1.26, 8.71]}}, {"charge": "−3", "unpaired_electrons": 1, "carriers": "on or beside the defect", "formation_energy_in_r2scan_ev": 15.54, "correction_included_in_hse06_ev": 2.03, "atoms_with_most_spin": [{"atom": "O60", "spin": 0.74, "from_where_the_vacancy_was_made_angstrom": 1.9, "bonds": "Hf at 2.07, Hf at 2.20 Å"}, {"atom": "O91", "spin": 0.21, "from_where_the_vacancy_was_made_angstrom": 2.7, "bonds": "Hf at 2.09, Hf at 2.22, Hf at 2.23 Å"}], "other_minima": [{"uncorrected_energy_over_this_in_hse06_ev": 1.02, "unpaired_electrons": 1}], "unpaired_electrons_tried_in_either_method": [1], "starts": {"HSE06": 3, "r²SCAN": 12}, "largest_force_ev_per_angstrom": 0.016, "relaxed_positions_of_atoms_that_moved_over_0.15_angstrom": {"Hf4": [10.38, 1.89, 2.4], "Hf11": [5.73, 4.34, 7.37], "Hf19": [2.29, 4.14, 1.85], "Hf21": [9.82, 4.35, 0.18], "Hf27": [4.03, 7.0, 1.24], "Hf30": [8.93, 7.73, 11.19], "Hf31": [9.23, 2.9, 7.67], "O39": [10.95, 7.95, 0.9], "O44": [1.87, 2.08, 1.9], "O46": [9.89, 4.3, 8.85], "O52": [9.9, 6.6, 9.76], "O55": [8.65, 5.82, 1.35], "O58": [6.82, 11.08, 7.34], "O60": [0.19, 4.95, 4.17], "O64": [1.2, 4.81, 10.64], "O66": [6.96, 7.89, 1.9], "O67": [7.24, 2.87, 7.98], "O68": [8.69, 9.46, 1.02], "O73": [10.61, 4.21, 6.4], "O78": [8.62, 7.88, 4.29], "O84": [7.88, 5.3, 4.09], "O88": [6.14, 7.13, 4.18], "O90": [5.88, 8.75, 8.15], "O91": [10.82, 4.04, 1.99], "O92": [6.12, 1.87, 0.22], "O93": [0.87, 1.11, 6.95], "O94": [8.05, 3.62, -0.01], "O101": [0.7, 8.23, 3.69], "O102": [9.57, 9.62, 9.27], "O104": [7.4, 8.12, 9.9], "O107": [9.59, 1.21, 8.63]}}, {"charge": "−4", "unpaired_electrons": 0, "lowest_of_the_charges_tried_at_fermi_levels": "above 2.29 eV", "formation_energy_in_r2scan_ev": 16.75, "correction_included_in_hse06_ev": 3.04, "unpaired_electrons_tried_in_either_method": [0], "starts": {"HSE06": 2, "r²SCAN": 9}, "largest_force_ev_per_angstrom": 0.02, "relaxed_positions_of_atoms_that_moved_over_0.15_angstrom": {"Hf4": [10.37, 1.91, 2.38], "Hf11": [5.72, 4.32, 7.36], "Hf19": [2.23, 4.11, 1.82], "Hf21": [9.76, 4.34, 0.19], "Hf27": [4.02, 6.99, 1.24], "Hf30": [8.94, 7.73, 11.16], "Hf31": [9.27, 2.85, 7.66], "O39": [10.95, 7.93, 0.91], "O44": [1.88, 2.04, 1.88], "O46": [9.75, 4.3, 8.88], "O52": [9.91, 6.6, 9.74], "O55": [8.63, 5.83, 1.32], "O58": [6.78, 11.06, 7.33], "O64": [1.2, 4.81, 10.59], "O66": [6.94, 7.89, 1.9], "O67": [7.24, 2.85, 7.97], "O78": [8.64, 7.9, 4.27], "O84": [7.87, 5.3, 4.08], "O88": [6.16, 7.15, 4.18], "O91": [10.82, 3.97, 1.86], "O92": [6.09, 1.85, 0.21], "O93": [0.88, 1.08, 6.96], "O94": [8.0, 3.56, 0.11], "O101": [0.72, 8.2, 3.71], "O102": [9.58, 9.57, 9.28], "O104": [7.39, 8.11, 9.9], "O107": [9.59, 1.15, 8.61]}}]}